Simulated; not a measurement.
{"step": "SiH3OC(CH3)(CHC(CH3)(O))* → acac* + SiH3*", "abbreviations": {"acac": "acetylacetonate, C5H7O2"}, "face": "IrSi(011)", "about": "Part of a network of reactions for the thermal atomic layer deposition of IrSi on itself. The slab was cut from the crystal at rev-vdW-DF2's lattice (a = 5.556, b = 3.295, c = 6.265 Å), and is 7.4 Å thick, with its lowest 50% of atoms held and Si outermost. In rev-vdW-DF2 it had the lowest surface energy, by only 1 to 3%, of 38 endings of 9 low-index faces that aren't polar, each in its smallest cell, at chemical potentials midway between those of the film's equilibria with its two neighbouring solids. In rev-vdW-DF2's tests of this slab with Cl, CO and an adatom, a finer k-mesh than the energies' moved an energy of adsorption by up to 0.03 eV (1.6%), and more held layers by 0.07 eV (4.1%), where the percentages are of those energies' mean size.", "method": "Plane-wave PAW DFT in our DFT code. rev-vdW-DF2 made the structures and vibrations, from starts that learned potentials proposed, and r²SCAN+rVV10, optB88-vdW and RPBE are single points on those structures. optB88-vdW is close kin to rev-vdW-DF2, so their agreement shows little, and RPBE has no dispersion, so it binds large fragments too weakly. A star marks what is adsorbed. Each fragment is alone in its cell on a clean face, where a film that grows is crowded and rough. Energies are electronic, with no zero-point energy unless they say so. The slab is Ir48Si48, with its lowest 48 atoms held, in a cell of 1.57 nm² by 25 Å, with a dipole correction. Its k-mesh is 2×2 shifted for structures and 2×2 shifted for energies, which are extrapolated from a Gaussian smearing of 0.2 eV. Each energy had a search for lower electronic states. rev-vdW-DF2's also tested for a magnet, and the other methods have spin only where it found one. Wavenumbers are with the slab held still, so by the reduced mass the stretch of a bond to one of its atoms is too low, by up to about half where that atom is much the lighter. Reactants and products are each at their lowest found, and apart, from runs that aren't among those timed here. For a metal complex that any cycle doses, a whole silane, H2, O2, O3 and N2O, that is only among the forms in which it lands from the gas. Free molecules and solids were relaxed in rev-vdW-DF2 too, in cells and meshes of their own, and each method has one cutoff for them and the slab. Atoms count as bonded within 1.22 times the sum of their covalent radii plus 0.1 Å, and hollows of different stacking aren't told apart.", "search": "The learned potential PET-MAD began 36 scans and 80 guesses with the bonds half made, and refined the lowest. Another learned potential climbed from 32 copies of the lowest tops. DFT tried 1 of the lowest paths, and a lower one may exist. Moves between sites and conformers are taken to be faster than the step. One calculator jumped between all these structures, which is the likely cause of any warning on its trajectory's energy.", "known_errors": ["Against 15 barriers of small molecules on Ru, Rh, Ir and NiAl, derived from measurements (three are those of functionals that match molecular beams, one of them RPBE), the mean absolute error was 0.41 eV (46% of the mean size) in rev-vdW-DF2, 0.50 (55%) in r²SCAN+rVV10, 0.35 (39%) in optB88-vdW and 0.16 (18%) in RPBE. On average rev-vdW-DF2 put the 7 from the gas 0.56 eV (77%) too low, the 5 splittings on the surface 0.29 eV (31%) too low and the 3 recombinations 0.28 eV (22%) too high. In rev-vdW-DF2, 29 differences between them of over 0.2 eV (0.87 on average) were 58% off, and 86% had the right sign. So rev-vdW-DF2 missed our pass mark (0.2 eV and 25%, with differences under 50% off and 85% right in sign). RPBE met it. Trends between faces are barely tested. No measured case had a halogen, a precursor or a large ligand, or was on Mo or a silicide.", "A random 162 steps were searched again on PET-MAD alone, about three times as hard and from another seed. In rev-vdW-DF2 its top was over 0.1 eV lower (about 14% of a typical barrier) in 24, and that much higher in 11. Only 10 of the lower ones were converged saddles that lead to the products, and those were at most 0.5 eV lower.", "As a test of the program alone, VASP made r²SCAN+rVV10 single points on the same structures for 1099 steps of smaller fragments without spin. Its barriers differed from our DFT code's by a mean 0.004 eV (0.6% of their mean size), and by at most 0.03."], "outcome": "On the lowest proposed path DFT couldn't converge this step's saddle, so the barrier is only an estimate, which may be too high or too low. The top is no stationary point: DFT relaxed it with its reacting coordinates held where PET-MAD's path was highest, and with springs on any other bond within the adsorbate that was about to part. ", "reaction_energy_eV": {"rev-vdW-DF2": -1.3, "r²SCAN+rVV10": -1.55, "optB88-vdW": -1.07, "RPBE": -1.18, "range": "0.48 eV, 38% of their mean size (0.48 eV without RPBE)", "signs": "agree"}, "in_rev-vdW-DF2": {"apart": {"SiH3OC(CH3)(CHC(CH3)(O))*": "C to 1 Ir; O to 1 Si; C to 1 Si", "acac*": "C to 1 Ir (×3); O to 1 Si (×2)", "SiH3*": "Si to 2 Ir; H to 1 Ir"}, "at_the_top": {"bonds_to_the_slab_Å": {"O6–Si(s)": [1.76], "O14–Si(s)": [1.93], "Si15–Ir(s)": [2.8], "Si15–Si(s)": [2.82], "H18–Si(s)": [1.85]}, "own_bonds_Å": {"C1–C5": 1.48, "C5–O6": 1.33, "C5–C7": 1.42, "C7–C9": 1.37, "C9–C10": 1.48, "C9–O14": 1.42, "O14–Si15": 1.75, "Si15–H16": 1.51, "Si15–H17": 1.49, "Si15–H18": 1.59}, "bader_charge_e": -0.77, "bader_charges_e": {"C1": 0.0, "C5": 0.65, "O6": -1.33, "C7": 0.0, "C9": 0.38, "C10": 0.03, "O14": -1.44, "Si15": 2.56}, "work_function_eV": {"clean": 4.95, "with_it": 4.22}, "d_band_centre_of_the_bonded_atoms_when_clean_eV": -2.14, "moment_of_the_cell_μB": 0.57, "largest_move_of_a_slab_atom_Å": 0.17, "wavenumbers_cm-1": "212i 52 71 77 103 112 122 158 177 183 227 251 294 316 355 386 420 447 484 507 551 592 664 735 764 819 866 942 962 980 989 1002 1103 1157 1201 1280 1309 1316 1355 1390 1398 1413 1430 1497 1539 2031 2127 2772 2846 2958 2964 3041 3045 3045"}}, "notes": ["SiH3OC(CH3)(CHC(CH3)(O))* is taken as it lands from the gas, with no full bond from its Si to the slab. A form with one may be much lower, and may be the one in which it lands on another face.", "Past the top further bonds part, to give acac* + SiH2* + H*, so the path doesn't end at the equation's products, and any backward rate follows only from detailed balance.", "The top's structure and vibrations were found without spin. Its single point has spin, which lowers it by 0.03 eV in rev-vdW-DF2."], "doubts": ["Some of these results are doubtful; see the notes after them."], "notes_on_the_results": {"doubts": ["On PET-MAD the molecule broke as it landed in 19 of 112 tries, so it probably also has a faster way to split than this one."]}, "run_times": ["a search for a fragment's poses with the learned potential PET-MAD (114 atoms): 2,790 s on 16 vCPUs (Intel Xeon).", "a search for a step's saddles with the learned potential PET-MAD (114 atoms): 8,901 s on 16 vCPUs (Intel Xeon).", "rev-vdW-DF2 search for a saddle and its ends in our DFT code, with the learned potential PET-MAD choosing the steps, 2 runs (114 atoms): 1,803 to 12,161 s each on 16 vCPUs (Intel Xeon).", "rev-vdW-DF2 relaxation of a slab in our DFT code (96 atoms): 55 s on 16 vCPUs (AMD EPYC).", "rev-vdW-DF2 single point on a slab in our DFT code, with a search for lower electronic states, 3 runs (96 to 114 atoms): 29 to 1,320 s each on 16 vCPUs (AMD EPYC, Intel Xeon).", "r²SCAN+rVV10 single point on a slab in our DFT code, with a search for lower electronic states, 2 runs (96 to 114 atoms): 116 to 734 s each on 16 vCPUs (AMD EPYC, Intel Xeon).", "optB88-vdW single point on a slab in our DFT code, with a search for lower electronic states, 2 runs (96 to 114 atoms): 31 to 230 s each on 16 vCPUs (AMD EPYC).", "RPBE single point on a slab in our DFT code, with a search for lower electronic states, 2 runs (96 to 114 atoms): 21 to 228 s each on 16 vCPUs (AMD EPYC).", "searches for saddles and their ends with a learned potential, and not DFT (114 atoms): 25 s on one shared H100.", "rev-vdW-DF2 force constants of an adsorbate by finite differences in our DFT code, 3 runs (114 atoms): 627 to 3,486 s each on 16 vCPUs (AMD EPYC, Intel Xeon)."]}